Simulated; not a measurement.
{"formula": "Tl2AgI3", "space_group": "R-3", "property": "lattice thermal conductivity", "of": {"temperature_K": 600}, "method": {"name": "the phonons' Boltzmann equation with three-phonon, four-phonon and isotope scattering, and wave-like tunnelling between branches, on forces from r²SCAN+rVV10", "program": "The DFT code, phono3py 4.13 and FourPhonon 1.3, with our own scripts for the force constants", "known_error": "In our tests near 300 K, some in PBEsol, crystals that were too anharmonic for this method or had imaginary modes came out at 0.3 to 4 times the measured value."}, "notes": ["An element's sites are numbered in the order in which the structure lists them.", "Wavevectors q are in the reciprocal axes of the conventional cell.", "The vibrations are calculated without spin–orbit coupling, which can shift them with such heavy atoms.", "The remaining notes are on the crystal's structure and ground state.", "r²SCAN+rVV10 puts Cu's and Ag's filled d levels too high, so such a compound's gap is typically 1 to 2 eV too narrow, and can close.", "With spin–orbit coupling a gap in r²SCAN+rVV10 is usually too narrow, so it needn't be nearer the real one than the gap without."], "caution": "Some of these results are doubtful; see the notes after them.", "values": {"conductivity_W_per_m_K": null}, "structure": {"cell": {"a": 10.412, "c": 19.757}, "sites": [["Tl", "18f", 0.032, 0.4059, 0.076], ["Ag", "3a", 0, 0, 0], ["Ag", "6c", 0, 0, 0.1567], ["I", "3b", 0, 0, 0.5], ["I", "6c", 0, 0, 0.2973], ["I", "18f", 0.0032, 0.2478, 0.9104]], "relaxed_in": "r²SCAN+rVV10", "starting_structure": "a measured one from the Crystallography Open Database"}, "ground_state": {"method": "r²SCAN+rVV10", "program": "dft", "energy_above_hull_meV_per_atom": 0, "magnetic_order": "none"}, "notes_on_the_results": {"notes": ["The conductivity isn't settled, since in displacements as large as thermal motion's at 600 K the cubic forces are 42.8% of the harmonic ones, and we trust force constants of the lattice at rest only up to 30%. The fitted force constants give no imaginary phonon.", "Its phonons' widths are on average 51.6% of their frequencies, counting none as over 100%, where we trust this perturbation theory only up to 8%. Without four-phonon scattering, whose calculated rates are unsure once they are so high, the mean width would be 24.8%. The solution itself came to 0.14 W/(m K), as a mean over directions. That and the figures below may be far off, and count as no values. In our tests, crystals that were too anharmonic mostly came out at 0.4 to 0.9 times their measured conductivities, but CuI at 4 times. The force constants were fitted to the forces in 78 randomly displaced supercells, with Born charges found by perturbation theory with r²SCAN.", "By direction, the solution came to 0.13 W/(m K) in the plane of a and b, and 0.16 along c.", "The heat capacity is 1.20 MJ/(m³ K). In displacements as large as classical thermal motion's, the cubic forces are 43% of the harmonic ones. The strongest bonds set that figure, which says little of a loosely held atom. Over all the modes, most of which carry little heat, the phonons' widths are on average 51.6% of their frequencies, and would be 24.8% without four-phonon scattering. Four-phonon collisions make 39% of the scattering of those that carry the heat.", "Half of the heat is carried by phonons below 14 cm⁻¹, and nine tenths below 28, in a spectrum that reaches 134 and whose widest gap runs from 107 to 130. Half is carried by free paths of over 3.1 nm, in modes that hold 0.33% of the heat capacity. Half is carried by phonons that are faster than 1.0 km/s, and half by those that live longer than 2.2 ps. These medians follow whichever modes still carry the heat, so more scattering can raise them.", "By frequency, 25% of the heat is carried below 10 cm⁻¹, and from there, in steps of 5 cm⁻¹, the shares are 30, 24, 9, 4, 2, 1 and 1%, with 5% above 45. By branch, counted from the lowest at each wavevector, the first 6 carry 29, 28, 30, 1, 0 and 0%, and the other 48 together 11%.", "These are the 8 modes with the largest shares of the heat on this mesh of 441 wavevectors, each with its number of equivalent wavevectors, its frequency, speed and lifetime, and their joint share: branch 3 at q = (1/7, 0, 0), ×6, 11 cm⁻¹, 2.0 km/s, 4.8 ps, 9.9%; branch 2 at q = (1/7, 0, 0), ×6, 6 cm⁻¹, 1.2 km/s, 9.4 ps, 6.5%; branch 3 at q = (0, 1/7, 1/3), ×6, 17 cm⁻¹, 2.1 km/s, 2.3 ps, 4.9%; branch 3 at q = (1/7, 0, 1/3), ×6, 17 cm⁻¹, 2.1 km/s, 2.2 ps, 4.5%; branch 1 at q = (1/7, 0, 0), ×6, 5 cm⁻¹, 0.98 km/s, 9.0 ps, 4.3%; branch 3 at q = (0, 0, 1/3), ×2, 14 cm⁻¹, 2.4 km/s, 2.6 ps, 3.0%; branch 1 at q = (0, 1/7, 1/3), ×6, 8 cm⁻¹, 1.0 km/s, 5.5 ps, 2.7%; branch 1 at q = (1/7, 0, 1/3), ×6, 8 cm⁻¹, 1.2 km/s, 4.0 ps, 2.6%. The modes nearest Γ also stand for the longer waves that the mesh misses, so their shares, and those of the lowest frequencies, depend on the mesh. The four-phonon rates are sampled at random, so the lifetime and share of a mode that is scattered mostly that way can be far off.", "It would be 17% higher without four-phonon scattering, the same with one isotope of each element, and the same by relaxation times. Tunnelling between modes gives 77% of it, or 0.11 W/(m K), which is left out of the shares of the heat above. Our own correction for the longest sound waves, which phono3py's mesh samples poorly, gives 4% of the conductivity. In grains of 100 nm, whose walls scatter every phonon, it is 0.14 W/(m K), or 100% as much. That includes 0.11 W/(m K) of tunnelling, which was calculated again with the walls' scattering added to the modes' widths. Of the heat in those grains, tunnelling aside, half is carried below 14 cm⁻¹ and nine tenths below 29, and the lowest three branches carry 86%. With tunnelling, the conductivity within such a grain is 0.13 W/(m K) along a, 0.13 along b and 0.15 along c. Tunnelling isn't calculated again for the mean values without four-phonon scattering and with one isotope of each element, but is held at 0.11 W/(m K).", "By the fitted force constants, the lowest optical mode at Γ is 27 cm⁻¹, with 79% of its kinetic energy on Tl, 11% on I and 10% on Ag; and the lowest mode of the waves that double the cell, at q = (1/2, 0, 1/2), is 19 cm⁻¹, with 69% of its kinetic energy on Tl and 27% on I (14% on I3). Under 40 cm⁻¹ the fit can be off by tens of cm⁻¹, and can hide a weak instability. A mode can be low because its atoms are heavy, so these shares needn't show which atom is held most loosely.", "At 600 K its phonons are strongly damped. Heat then also shifts their frequencies, which is left out, and can change the value by a third or more.", "A separate calculation of its harmonic spectrum, by frozen waves, found no imaginary mode at its own wavevectors.", "The remaining notes are on the crystal's structure and ground state.", "The ground state's band edges weren't searched for again with spin–orbit coupling, so its gap with that may be too wide."]}, "run_times": {"this_property": ["Drawing of randomly displaced supercells: 1 s on 4 vCPUs (Intel Xeon).", "r²SCAN+rVV10 single point, 82 runs: from 11 s (54 atoms, 2 k-points) to 45 s (90 atoms, 4 k-points) on 16 vCPUs (AMD EPYC), summing to 27 min.", "r²SCAN DFPT permittivity and Born charges with their ground state (18 atoms, 3×3×3 k-mesh, further k-points of its own for the field's response): 69 s on 16 vCPUs (AMD EPYC).", "phono3py and FourPhonon, phonon Boltzmann transport with three-phonon scattering and randomly sampled four-phonon processes, after a fit of force constants to given forces (18 atoms, 441 three-phonon q-points): 4.0 min on 16 vCPUs (AMD EPYC).", "Together these used 8.5 vCPU-hours."]}}